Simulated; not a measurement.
{"molecule": "TiF2(NMe2)2", "what": "The cross section and rate for the ionisation of bis(dimethylamido)difluorotitanium by electrons, with its polarisability, in the gas", "formula": "C4H12F2N2Ti", "ligands": {"NMe2": "dimethylamido"}, "about": "Each species is calculated as one molecule in vacuum, in its lowest form found. Molecules are chosen to fill series, and some have never been made.", "series": ["The ions of MF2(NMe2)2, in the gas", "The ions of Ti(NMe2)2X2, in the gas", "The ions of TiF2X2, in the gas", "The ions of TiFₙ(NMe2)2, in the gas", "The ions of TiF₄₋ₙ(NMe2)ₙ, in the gas", "The ions of TiF2(NMe2)ₙ, in the gas"], "method": {"structure": "The lowest form found of the neutral, a singlet, from starts that the learned potential OrbMol-v2 proposed. It was relaxed in ωB97X-D3(BJ), in PySCF.", "cross_section": "The binary-encounter-Bethe (BEB) model of Kim and Rudd (Phys. Rev. A 50, 3954), a formula with no fitted constant, on the binding and kinetic energies of Hartree–Fock orbitals from PySCF 2.15.1. Those are in def2-TZVP. The level with the largest share (99%) of the orbital that ωB97X-D3(BJ)'s ion lacks is moved to ωB97M-V's vertical ionisation energy, as is any that lies above that, and the others keep Hartree–Fock's energies, which are often too deep. The rates depend strongly on those levels, so they're rougher than the peak. It's the total over all the ions that a collision gives, but leaves out excitation followed by autoionisation. Orbitals of like energies are listed together. Atoms beyond Ne have that basis uncontracted, and SBKJC core potentials, after Huo and Kim (Chem. Phys. Lett. 319, 576). Ionisation from those cores is left out.", "on_G₀W₀'s_levels": "The same sum, on ωB97X-D3(BJ)'s orbitals in that basis, with their binding energies from PySCF's G₀W₀ (density-fitted, by analytic continuation), and with no level moved. Each estimates a band of the photoelectron spectrum, without spin–orbit coupling, though beyond about 20 eV a real band often breaks up into satellites. Levels that DFT puts deeper than 40 eV only keep DFT's energies, and are marked so. A level's make-up is Löwdin's, in the free atoms' orbitals.", "dipole_and_polarisability": "ωB97M-V without its VV10 term, in PySCF, with all electrons in x2c-TZVPPall and diffuse functions. The polarisability is the electronic part alone, from the dipole in small static fields."}, "checks_against_measurements": ["On 1 measured peak cross section of a transition metal's compound, BEB on Hartree–Fock's levels is off by 0.30 Å² (2.0%), but that is too few to judge. BEB on G₀W₀'s levels is off by 9.7%.", "The rates, and the cross sections away from the peak, aren't checked.", "On 23 measured first photoelectron bands of transition metals' compounds (mostly closed shells), G₀W₀ is off by a mean of 0.25 eV (2.6%) and at most 0.7 eV, which passes the limit of 5% that was set beforehand. Their deeper levels aren't checked.", "On 16 measured polarisabilities (of hydrides, halides, three metallocenes and OsO4), ωB97M-V is off by a mean of 0.31 Å³ (3.6%), which passes the limit of 6% that was set beforehand, as do its trends. It had no case like this one, so this counts as unchecked."], "vertical_ionisation_energy_eV": {"ωB97M-V": 8.46, "PBE0-D3(BJ)": 8.32, "r²SCAN-D4": 8.17, "B2GP-PLYP-D3(BJ)": 8.44}, "Hartree–Fock_orbitals_[binding_eV,kinetic_eV,electrons]": [[9.9, 43.7, 2, "moved to the ionisation energy"], [10.2, 43.0, 2], [12.9, 43.7, 2], [13.3, 48.0, 2], [14.3, 33.8, 4], [15.0, 27.6, 4], [16.3, 75.4, 2], [16.5, 47.5, 2], [16.5, 62.4, 2], [16.8, 66.0, 2], [16.9, 72.8, 2], [17.1, 46.6, 4], [17.2, 30.4, 2], [17.4, 64.3, 2], [17.5, 38.4, 2], [17.5, 78.6, 2], [17.8, 45.1, 2], [22.8, 40.8, 4], [26.2, 37.0, 4], [32.5, 48.0, 4], [41.1, 107.3, 4], [53.1, 66.1, 6], [83.3, 37.6, 2], [306.5, 436.0, 8], [423.1, 601.9, 4], [714.2, 1013.4, 4]], "BEB_cross_section_Å²": {"10 eV": 0.25, "12 eV": 0.77, "15 eV": 1.77, "20 eV": 5.18, "30 eV": 11.4, "50 eV": 17.2, "70 eV": 19.0, "100 eV": 19.2, "200 eV": 16.1, "500 eV": 9.85, "1000 eV": 6.08}, "its_peak": {"eV": 87, "Å²": 19.3}, "BEB_rate_coefficient_for_Maxwellian_electrons_m³_per_s": {"kT = 2 eV": {"value": 4.1e-16, "with_the_methods'_highest_and_lowest_ionisation_energies": [4.1e-16, 4.7e-16]}, "kT = 3 eV": {"value": 3e-15, "with_the_methods'_highest_and_lowest_ionisation_energies": [3e-15, 3.3e-15]}, "kT = 5 eV": {"value": 2e-14, "with_the_methods'_highest_and_lowest_ionisation_energies": [2e-14, 2.1e-14]}, "kT = 10 eV": {"value": 1.1e-13, "with_the_methods'_highest_and_lowest_ionisation_energies": [1.1e-13, 1.1e-13]}}, "on_G₀W₀'s_levels": {"G₀W₀_levels_[binding_eV,kinetic_eV,electrons,make-up]": [[8.8, 48.0, 2, "62% N 2p"], [9.2, 46.9, 2, "61% N 2p"], [11.6, 47.6, 2, "42% N 2p, 21% C 2p"], [11.9, 53.7, 2, "37% N 2p, 20% C 2p"], [13.4, 36.3, 2, "51% C 2p, 32% H 1s"], [13.5, 52.0, 2, "36% C 2p, 35% F 2p"], [13.8, 66.5, 2, "64% F 2p"], [14.0, 38.6, 2, "48% C 2p, 31% H 1s"], [14.2, 51.0, 2, "39% F 2p, 34% C 2p"], [14.2, 77.2, 4, "84% F 2p"], [14.3, 47.6, 2, "38% C 2p, 33% F 2p"], [14.6, 85.0, 4, "84% F 2p"], [15.4, 35.4, 2, "48% C 2p, 27% N 2p"], [15.7, 37.9, 2, "44% C 2p, 27% N 2p"], [15.8, 29.9, 4, "48% C 2p, 23% H 1s"], [16.2, 29.6, 4, "48% C 2p, 22% H 1s"], [20.2, 42.0, 4, "32% H 1s, 23% C 2s"], [23.2, 38.3, 4, "48% C 2s, 30% H 1s"], [27.6, 48.7, 4, "43% N 2s, 26% C 2s"], [34.6, 108.9, 4, "90% F 2s"], [45.1, 64.8, 6, "96% Ti 3p", "DFT's"], [70.3, 36.9, 2, "96% Ti 3s", "DFT's"], [280.4, 435.5, 8, "99% C 1s", "DFT's"], [392.1, 601.4, 4, "100% N 1s", "DFT's"], [672.6, 1012.9, 4, "100% F 1s", "DFT's"]], "BEB_cross_section_Å²": {"10 eV": 0.262, "12 eV": 0.833, "15 eV": 2.36, "20 eV": 6.95, "30 eV": 14.1, "50 eV": 20.4, "70 eV": 22.2, "100 eV": 22.2, "200 eV": 18.4, "500 eV": 11.2, "1000 eV": 6.89}, "its_peak": {"eV": 84, "Å²": 22.5}, "BEB_rate_coefficient_for_Maxwellian_electrons_m³_per_s": {"kT = 2 eV": 4.9e-16, "kT = 3 eV": 3.8e-15, "kT = 5 eV": 2.5e-14, "kT = 10 eV": 1.4e-13}, "agreement": "Its first level, at 8.83 eV, is 4% above ωB97M-V's vertical ionisation energy. Its peak is 16% above that on Hartree–Fock's levels, and its rate at kT = 3 eV is 26% above theirs."}, "in_ωB97M-V": {"dipole_moment_D": 3.31, "mean_polarisability_Å³": 16.0}, "atoms_in_ωB97X-D3(BJ)_Å": "Ti 0.000 0.000 0.000; F -0.036 1.576 -0.853; F -0.857 0.045 1.573; C 2.802 -0.217 -0.696; N 1.744 -0.573 0.232; C 2.159 -1.416 1.338; H 3.231 -1.117 -1.174; H 3.620 0.320 -0.181; H 2.411 0.439 -1.489; H 1.307 -1.619 2.005; H 2.951 -0.929 1.935; H 2.551 -2.385 0.976; C -0.337 -2.508 -1.681; N -0.807 -1.280 -1.082; C -2.197 -0.965 -1.364; H -0.423 -2.477 -2.784; H -0.921 -3.378 -1.324; H 0.719 -2.673 -1.422; H -2.490 -0.017 -0.878; H -2.374 -0.843 -2.449; H -2.877 -1.750 -0.984", "run_times": ["ωB97X-D3(BJ) relaxations of a neutral species, with its vibrations, and its single points in four functionals and with spin–orbit coupling, and its ions at that structure, its Hartree–Fock orbitals and its dipole in small fields, in PySCF (21 atoms): 1,777 s on 8 vCPUs (Intel Xeon).", "ωB97X-D3(BJ) single points of a neutral and its cation, with the neutral's Hartree–Fock orbitals and G0W0 levels, in PySCF (21 atoms): 199 s on 8 vCPUs (Intel Xeon)."]}